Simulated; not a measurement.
{"title": "Selective deposition: the packing of a layer of aniline on W(110), with half a layer of O in threefold hollows (2×1)", "series": [{"series": "Selective deposition: a layer of aniline on each surface", "what_changes": "the surface"}, {"series": "Selective deposition: a layer of each inhibitor on W(110), with half a layer of O in threefold hollows (2×1)", "what_changes": "the inhibitor"}], "layer": "a layer of C₆H₆N from aniline, held by N–W bonds", "equation": "aniline → C₆H₆N* + ½ H₂", "notation": "A star marks what is bound to the surface.", "method": {"slab": "The slab was cut from the bulk crystal, with 4 atomic layers. The lowest 2 are held at the bulk's places. Its pattern was then repeated in a wider cell. For this record DFT relaxed all but the 48 held atoms of the slab's 108 (W₉₆O₁₂), in a periodic cell of 13.78 by 12.94 Å at 108° (1.70 nm²) that is 27.5 Å high.", "dft": "Plane-wave PAW DFT, with a cutoff of 540 eV (around which the plane waves fade out), a 2×2 mesh of k-points shifted from Γ by 0.5 and 0.5 of a step, Gaussian smearing of 0.2 eV and a dipole correction. Each gas is one molecule in a box, at the same cutoff. Structures were converged on r²SCAN+rVV10's own forces, nearly always to 0.04 eV/Å, and to 0.1 unless a doubt says otherwise, by our optimiser, in which a learned potential only chooses the next point. Each energy is then a single point with a search for lower electronic states, magnetic ones included. The values in optB88-vdW, rev-vdW-DF2 and RPBE are such single points on r²SCAN+rVV10's structures, and not those methods' own minima or saddles. RPBE has no dispersion term, so can put a state that dispersion binds, as it does a large adsorbed molecule, far too high.", "form": "Its form is the product of a first reaction on the clean face: scission of its N–H bond at the face's O. Our rule on r²SCAN+rVV10's rates picked it as the likeliest to last, of the forms that were calculated. The hydrogen that it leaves on the face is taken to go as H₂, with no barrier calculated. The fragment may well go on to lose more, which this layer leaves out.", "search": "Molecules were added one at a time, from 693 starts in all, which the potential PET-MAD (PET-MAD-S 1.6, learned from r²SCAN without spin), with D3(BJ) added, relaxed and ranked. The molecules could change their sites, and evenly spaced starts were tried too. The best were also annealed from 450 K with a second learned potential. At each listed coverage DFT took a few steps from the best few of each search, and relaxed the lowest. A lower packing may exist."}, "known_errors": ["This method's transition states missed our check against measurements: r²SCAN+rVV10 put 18 of 19, mostly of small molecules on silicon and metals, lower against the gas than experiments do, and was off by 0.38 eV on average (76% of their mean size, or 3.7 decades in a rate at 250 °C), and rev-vdW-DF2 by 0.30 eV (59%). A second check judged r²SCAN+rVV10's mean errors by pass marks that we fixed beforehand. Its measurements are mostly of small molecules, and its desorptions mostly of weakly bound ones, near 200 K. The 55 free-energy barriers to desorption from metals were 22% off, mostly too high, which passes, but is no better than guessing one value for all (rev-vdW-DF2 was 30% off, mostly too low, and misses). Without Au and Ag r²SCAN+rVV10's error is 32%, which would miss. The 31 on bare oxides and graphite were 18% off, which passes (rev-vdW-DF2 was 29% off, and misses). The 20 prefactors of desorption were 1.5 decades off, mostly too high, which only just passes, but is no better than guessing one value for all. The 16 free-energy barriers to a first reaction on metals were 26% off, mostly too low, which misses (rev-vdW-DF2 was 26% off, mostly too low, and misses). The 14 free-energy barriers to a layer's decomposition on metals were 51% off, mostly too high, which misses, and is no better than guessing one value for all (rev-vdW-DF2 was 50% off, and misses). The worst was four times too high, in a perfect layer that left its fragments no free site, and 3 more layers gave no value. The 10 chances that a precursor reacts at a collision were 4.2 decades off, too high in 8, which misses, and is no better than guessing one value for all (rev-vdW-DF2 was 4.0 decades off, too high in 8, and misses). About half of those references are our estimates from the dose that saturates a face, whereas the calculation is for its best site. The 12 chances that H₂ or CH₄ reacts at a collision with a metal were 1.6 decades off, too high in 12, which passes (rev-vdW-DF2 was 1.0 decades off, too high in 10, and passes). The 43 full layers' densities were 27% off, which misses. On metals the outcome was right for 42 of 43 molecules that react on heating, and 18 of 27 that leave whole, which misses. Another 5 of its slowest cases hadn't ended. No rate was checked for a precursor of Mo, Ru or Hf, on a native oxide, or for any precursor on a layer.", "Of 30 random early layers that were searched again, twice as hard and from another seed, 28 (nine on conductors) were compared in r²SCAN+rVV10, as the other two had since been given another form. The full layer's count changed in 10 (36%), by one molecule in seven and by two in three, so its density is rough. At the same coverage the mean energy of adding moved by 0.05 eV on average (4% of its mean size), either way. The first molecule's moved by over 0.1 eV in five, and by 0.69 eV (32%) at most.", "Every molecule takes one form, that of the first on the clean face, and counts only if it lies about as close to the face as that. Later reactions, such as further bonds to the face or cross-links, are left out, as are the barriers to adding each molecule. The cell holds a whole number of molecules, so the density comes in steps of 0.59 per nm². A real layer has disorder and gaps that so small a cell can't show.", "Energies are electronic ones, extrapolated to no smearing, with no zero-point, thermal or entropy terms and no spin–orbit coupling. They hold for this slab and coverage, and the slab's size wasn't varied for this case.", "These are calculated steps on ideal slabs, and no forecast of whether or where a film grows, even where the methods agree. A rule that we built on such steps called 22 of 50 published cases of selective deposition rightly (44%), where always saying “no selectivity” gets 25."], "coverages": {"about": "An energy of adding is the equation's, for each molecule that was added since the row before, and is negative where that is favourable. Heights are those of each molecule's top atom above the clean face's four highest heavy atoms. The hidden share and the widest opening (a circle's diameter) are of the molecules' van der Waals spheres, seen from straight above. The spacing is the mean distance to the nearest molecule's foot. Charges are Bader's, for each molecule's largest fragment. All but the energies are r²SCAN+rVV10's.", "in_order": [{"molecules": 0, "per_nm2": 0.0, "dipole_e_Å": 0.0, "work_function_eV": 5.12}, {"molecules": 1, "per_nm2": 0.6, "energy_of_adding_eV": {"r²SCAN+rVV10": -1.37, "rev-vdW-DF2": -1.18, "optB88-vdW": -1.26, "RPBE": 0.32}, "bonds_to_the_face": {"N–W": {"for_each_molecule": 2.0, "mean_Å": 2.18}}, "heights_Å": [3.6], "spacing_Å": 12.9, "hidden_share": 0.21, "widest_opening_Å": 9.9, "charge_e": -0.39, "dipole_e_Å": 0.58, "work_function_eV": 4.49}, {"molecules": 2, "per_nm2": 1.2, "bonds_to_the_face": {"N–W": {"for_each_molecule": 2.0, "mean_Å": 2.18}}, "heights_Å": [3.7, 3.7], "spacing_Å": 5.5, "hidden_share": 0.4, "widest_opening_Å": 6.4, "charge_e": -0.42, "dipole_e_Å": 0.91, "work_function_eV": 4.14}, {"molecules": 3, "per_nm2": 1.8, "bonds_to_the_face": {"N–W": {"for_each_molecule": 2.0, "mean_Å": 2.18}}, "heights_Å": [3.6, 4.0, 4.4], "spacing_Å": 5.5, "hidden_share": 0.57, "widest_opening_Å": 5.5, "charge_e": -0.45, "dipole_e_Å": 0.99, "work_function_eV": 4.06}, {"molecules": 4, "per_nm2": 2.4, "bonds_to_the_face": {"N–W": {"for_each_molecule": 2.0, "mean_Å": 2.18}}, "heights_Å": [3.7, 3.8, 3.9, 4.5], "spacing_Å": 5.4, "hidden_share": 0.76, "widest_opening_Å": 3.8, "charge_e": -0.46, "dipole_e_Å": 1.15, "work_function_eV": 3.89}, {"molecules": 5, "per_nm2": 2.9, "bonds_to_the_face": {"N–W": {"for_each_molecule": 2.0, "mean_Å": 2.18}}, "heights_Å": [3.8, 4.3, 4.4, 4.6, 4.6], "spacing_Å": 5.3, "hidden_share": 0.86, "widest_opening_Å": 2.0, "charge_e": -0.47, "dipole_e_Å": 1.16, "work_function_eV": 3.87}, {"molecules": 6, "per_nm2": 3.5, "is": "the full layer", "bonds_to_the_face": {"N–W": {"for_each_molecule": 2.0, "mean_Å": 2.19}}, "heights_Å": [4.8, 4.8, 4.8, 4.8, 4.8, 4.8], "spacing_Å": 5.2, "hidden_share": 0.97, "widest_opening_Å": 0.4, "charge_e": -0.47, "dipole_e_Å": 1.04, "work_function_eV": 3.99}, {"molecules": 7, "per_nm2": 4.1, "is": "one more than the full layer", "bonds_to_the_face": {"N–W": {"for_each_molecule": 2.0, "mean_Å": 2.19}}, "hydrogen_bonds": {"its N–H to the face's O": {"for_each_molecule": 0.1, "mean_Å": 1.86}}, "heights_Å": [4.9, 5.2, 5.2, 5.3, 5.5, 5.5, 5.7], "spacing_Å": 4.2, "hidden_share": 0.95, "widest_opening_Å": 1.1, "charge_e": -0.47, "dipole_e_Å": 1.24, "work_function_eV": 3.78}]}, "full_layer": {"criterion": "By our own criterion the layer is full once further molecules would each gain over 0.6 eV less than the first, on average. That is, roughly and within bounds of our own, how much more weakly a molecule could bind and still be taken up and stay at 200 °C.", "molecules": 6, "per_nm2": 3.5, "count_by_each_method_among_the_listed_coverages": {"r²SCAN+rVV10": 6, "rev-vdW-DF2": 6, "optB88-vdW": 6, "RPBE": 6}}, "values": [{"quantity": "the energy of adding the first molecule", "eV": {"r²SCAN+rVV10": -1.37, "rev-vdW-DF2": -1.18, "optB88-vdW": -1.26, "RPBE": 0.32}, "agreement": "The slab's 3 methods with dispersion agree on the sign, and span 0.19 eV, or 14% of r²SCAN+rVV10's value. RPBE, without dispersion, has the opposite sign to r²SCAN+rVV10."}, {"quantity": "the mean energy of adding a molecule, up to the full layer", "eV": {"r²SCAN+rVV10": -1.35, "rev-vdW-DF2": -1.19, "optB88-vdW": -1.34, "RPBE": 0.24}, "agreement": "The slab's 3 methods with dispersion agree on the sign, and span 0.16 eV, or 12% of r²SCAN+rVV10's value. RPBE, without dispersion, has the opposite sign to r²SCAN+rVV10."}], "notes": ["On a 3×3 mesh of k-points, r²SCAN+rVV10 moves the first molecule's energy by -0.05 eV (4%).", "On a 3×3 mesh of k-points, r²SCAN+rVV10 moves the full layer's mean energy by -0.01 eV (1%)."], "structure": {"about": "The full layer as r²SCAN+rVV10 relaxed it, in Å, without the hydrogens on carbon. The vacuum lies along +z.", "cell_in_the_plane": [[13.78, 0.0], [-3.99, 12.31]], "molecules": ["N 5.17 7.98 14.48; C 5.51 7.20 15.63; C 4.48 6.69 16.44; C 4.78 5.86 17.51; C 6.10 5.53 17.80; C 7.12 6.06 17.02; C 6.83 6.90 15.95; H 4.57 8.75 14.81", "N 8.79 3.88 14.48; C 9.13 3.10 15.63; C 8.10 2.60 16.44; C 8.40 1.77 17.51; C 9.72 1.43 17.80; C 10.74 1.96 17.03; C 10.46 2.80 15.95; H 8.19 4.64 14.81", "N 12.06 7.98 14.48; C 12.39 7.20 15.63; C 13.72 6.90 15.95; C 14.01 6.06 17.02; C 12.98 5.53 17.80; C 11.66 5.86 17.51; C 11.37 6.69 16.44; H 11.46 8.75 14.81", "N 8.43 12.09 14.48; C 8.77 11.30 15.63; C 7.74 10.81 16.44; C 8.03 9.98 17.51; C 9.35 9.63 17.80; C 10.38 10.16 17.02; C 10.09 11.00 15.95; H 7.83 12.85 14.81", "N 1.90 3.88 14.48; C 2.24 3.09 15.63; C 1.21 2.60 16.44; C 1.51 1.77 17.51; C 2.83 1.43 17.80; C 3.85 1.96 17.03; C 3.57 2.80 15.95; H 1.30 4.64 14.81", "N 1.54 12.09 14.48; C 1.88 11.30 15.63; C 0.85 10.80 16.44; C 1.14 9.97 17.51; C 2.46 9.63 17.80; C 3.49 10.16 17.02; C 3.20 11.00 15.95; H 0.94 12.85 14.81"], "atoms_of_the_face_that_they_are_bonded_to": "W -0.45 8.22 12.76; W 6.44 8.22 12.76; W 13.69 0.02 12.76; W 6.80 0.02 12.76; W 10.06 4.12 12.76; W 3.17 4.12 12.76; W 10.93 7.17 12.75; W 0.41 11.27 12.75; W 4.04 7.17 12.75; W 7.30 11.27 12.75; W 0.77 3.07 12.75; W 7.66 3.07 12.75"}, "run_times": ["search for a layer's packing with the learned potential PET-MAD and D3(BJ), 9 runs (121 to 225 atoms): 268 to 1,473 s each on 32 vCPUs (Intel Xeon).", "r²SCAN+rVV10 relaxation, with the learned potential PET-MAD choosing the steps, 3 runs (108 to 173 atoms): 228 to 1,109 s each on 16 vCPUs (AMD EPYC, Intel Xeon).", "r²SCAN+rVV10 single point, with a search for lower electronic states, 11 runs (108 to 212 atoms): 1,225 to 4,997 s each on 16 vCPUs (AMD EPYC, Intel Xeon).", "anneals by molecular dynamics, and relaxations with a learned potential, and not DFT, 8 runs (121 to 212 atoms): 110 to 196 s each on one shared H100.", "r²SCAN+rVV10 start of a relaxation, with the learned potential PET-MAD choosing the steps, 40 runs (121 to 212 atoms): 160 to 1,328 s each on 16 vCPUs (AMD EPYC, Intel Xeon).", "r²SCAN+rVV10 relaxation of a molecule in the DFT code, with the learned potential PET-MAD choosing the steps, 2 runs (2 to 14 atoms): 11 to 20 s each on 8 vCPUs (AMD EPYC).", "r²SCAN+rVV10 single point of a molecule in the DFT code, with a search for lower electronic states, 2 runs (2 to 14 atoms): 20 to 36 s each on 8 vCPUs (AMD EPYC).", "search for a layer's weakest molecule with the learned potential PET-MAD and D3(BJ) (186 atoms): 67 s on 16 vCPUs (AMD EPYC).", "rev-vdW-DF2 single point, with a search for lower electronic states, 9 runs (108 to 199 atoms): 434 to 994 s each on 16 vCPUs (AMD EPYC).", "optB88-vdW single point, with a search for lower electronic states, 9 runs (108 to 199 atoms): 707 to 2,249 s each on 16 vCPUs (AMD EPYC, Intel Xeon).", "RPBE single point, with a search for lower electronic states, 9 runs (108 to 199 atoms): 446 to 1,377 s each on 16 vCPUs (AMD EPYC, Intel Xeon).", "rev-vdW-DF2 single point of a molecule in the DFT code, with a search for lower electronic states, 2 runs (2 to 14 atoms): 18 to 19 s each on 8 vCPUs (AMD EPYC).", "optB88-vdW single point of a molecule in the DFT code, with a search for lower electronic states, 2 runs (2 to 14 atoms): 16 to 20 s each on 8 vCPUs (AMD EPYC).", "RPBE single point of a molecule in the DFT code, with a search for lower electronic states, 2 runs (2 to 14 atoms): 9 to 21 s each on 8 vCPUs (AMD EPYC, Intel Xeon).", "r²SCAN+rVV10 single point, with a search for lower electronic states, 3 runs (108 to 186 atoms): 812 to 1,484 s each on 32 vCPUs (AMD EPYC, Intel Xeon)."]}